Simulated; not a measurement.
{"formula": "Sc2Pd2GaAl3", "space_group": "Cm", "property": "electric field gradients and quadrupole couplings", "method": {"name": "r²SCAN", "program": "our DFT code", "known_error": "In our tests on 74 crystals, 83 quadrupole couplings of various elements lay typically 10% from the measured ones, and within 25% four times in five, though small ones can be far off."}, "notes": ["The gradients are for atoms at rest. Vzz is the tensor's principal value of largest size. A coupling is the size of eQVzz/h, for the isotope's tabulated quadrupole moment Q (Stone, IAEA, INDC(NDS)-0833, 2021). A site's number counts its element's sites in the structure's order."], "caution": "Some of these results are doubtful; see the notes after them.", "structure": {"cell": {"a": 9.766, "b": 4.205, "c": 6.666, "beta": 90.34}, "sites": [["Sc", "2a", 0, 0, 0], ["Sc", "2a", 0.1509, 0, 0.5054], ["Pd", "2a", 0.2805, 0, 0.0022], ["Pd", "2a", 0.8682, 0, 0.5054], ["Ga", "2a", 0.447, 0, 0.7067], ["Al", "2a", 0.4373, 0, 0.3071], ["Al", "2a", 0.7133, 0, 0.2047], ["Al", "2a", 0.7121, 0, 0.8051]], "relaxed_in": "r²SCAN", "starting_structure": "a calculated one from the Open Quantum Materials Database"}, "values": {"sites": {"Sc1": {"Vzz_1e21_V_per_m2": -2.6, "asymmetry": 0.75, "isotope": "45Sc", "quadrupole_coupling_size_MHz": 13.8, "highest_NQR_line_MHz": 2.79}, "Sc2": {"Vzz_1e21_V_per_m2": 2.27, "asymmetry": 0.87, "isotope": "45Sc", "quadrupole_coupling_size_MHz": 12.1, "highest_NQR_line_MHz": 2.38}, "Pd1": {"Vzz_1e21_V_per_m2": 3.99, "asymmetry": 0.37, "isotope": "105Pd", "quadrupole_coupling_size_MHz": 63.6, "highest_NQR_line_MHz": 18.6}, "Pd2": {"Vzz_1e21_V_per_m2": 4.47, "asymmetry": 0.09, "isotope": "105Pd", "quadrupole_coupling_size_MHz": 71.3, "highest_NQR_line_MHz": 21.4}, "Ga": {"Vzz_1e21_V_per_m2": 3.58, "asymmetry": 0.04, "isotope": "69Ga", "quadrupole_coupling_size_MHz": 14.8, "highest_NQR_line_MHz": 7.4}, "Al1": {"Vzz_1e21_V_per_m2": 1.18, "asymmetry": 0.0, "Vzz_axis": "along a", "isotope": "27Al", "quadrupole_coupling_size_MHz": 4.18, "highest_NQR_line_MHz": 1.26}, "Al2": {"Vzz_1e21_V_per_m2": 1.36, "asymmetry": 0.58, "Vzz_axis": "along a", "isotope": "27Al", "quadrupole_coupling_size_MHz": 4.81, "highest_NQR_line_MHz": 1.36}, "Al3": {"Vzz_1e21_V_per_m2": 1.69, "asymmetry": 0.16, "Vzz_axis": "along a", "isotope": "27Al", "quadrupole_coupling_size_MHz": 6.0, "highest_NQR_line_MHz": 1.79}}}, "ground_state": {"method": "r²SCAN", "program": "our DFT code", "energy_above_hull_meV_per_atom": 18, "magnetic_order": "none"}, "notes_on_the_results": {"notes": ["By Löwdin's projections, Al1's p orbital along the axis of Vzz holds 0.76 electrons, and the two across it 0.84 each on average; Al2's p orbital along the axis of Vzz holds 0.76 electrons, and the two across it 0.85 each on average; Al3's p orbital along the axis of Vzz holds 0.72 electrons, and the two across it 0.84 each on average. These counts move charge from anions to cations, so they compare only between sites with like neighbours, and to about 0.03 electron. In our tests an imbalance of under 0.2 electron followed the gradient poorly.", "The gradient at Pd1 and Pd2 is what is left of large parts that cancel. In our repeats of gradients over 0.3 × 10²¹ V/m² that passed our other checks, our DFT code's and VASP's sizes differed by over a quarter at 3 of 36 sites of Pd and 12 of 55 of Pt.", "At Sc1, Sc2, Pd1, Pd2 and Ga, a coarser mesh of k-points may change the gradient by up to a quarter, or by 0.04 × 10²¹ V/m² where it is small.", "Where the asymmetry is near 1, Vzz's sign and axis say little."]}, "run_times": {"this_property": ["Our DFT code, r²SCAN single point with electric field gradients, 2 runs (8 atoms): 22 s (1,350 k-points) and 60 s (3,240 k-points) on 16 vCPUs (AMD EPYC).", "Our DFT code, r²SCAN single point (8 atoms, 750 k-points): 21 s on 16 vCPUs (AMD EPYC).", "Together these used 27 vCPU-minutes."]}}